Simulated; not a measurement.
{"formula": "KMnCr2O8", "space_group": "P-1", "property": "band gap", "method": {"name": "HSE06, without phonons or spin–orbit coupling", "program": "dft", "known_error": "In our tests on 44 magnetic insulators of 3d metals, HSE06 missed the measured gap, mostly an edge of absorption, by 0.7 eV on average, and was usually too wide."}, "notes": ["Whether the gap is direct is judged in the zone of the magnetic cell, which is twice as large as the crystal's primitive cell and folds its bands.", "Excitations within a partly filled d shell can absorb light far below this gap.", "The remaining notes are on the crystal's structure and ground state.", "r²SCAN+U can choose the wrong magnetic order, or give one to a crystal that really has none."], "structure": {"cell": {"a": 4.98, "b": 5.098, "c": 7.724, "alpha": 83.36, "beta": 85.94, "gamma": 66.71}, "sites": [["K", "1a", 0, 0, 0], ["Mn", "1b", 0, 0, 0.5], ["Cr", "2i", 0.3846, 0.3702, 0.2934], ["O", "2i", 0.2486, 0.7928, 0.6883], ["O", "2i", 0.2224, 0.2311, 0.4499], ["O", "2i", 0.2746, 0.713, 0.3138], ["O", "2i", 0.3046, 0.3291, 0.1048]], "relaxed_in": "r²SCAN+U (U = 1.7 eV on Mn and 1 eV on Cr)", "starting_structure": "a calculated one from the Open Quantum Materials Database"}, "values": {"band_gap_eV": 2.59, "gap_type": "indirect", "least_direct_gap_eV": 2.66, "sizes_of_the_largest_moments_within_atomic_spheres_μB": {"Mn": 3.27}}, "ground_state": {"method": "r²SCAN+U", "program": "dft", "energy_above_hull_meV_per_atom": 13, "band_gap_eV": 1.35, "magnetic_order": "antiferromagnetic"}, "run_times": {"this_property": ["HSE06 single point with band energies (24 atoms, 24 k-points, bands at 5 k-points, spin-polarised): 44 s on 16 vCPUs (AMD EPYC)."]}}